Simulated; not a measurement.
{"formula": "NdZnPO", "space_group": "R-3m", "property": "phonon spectrum", "method": {"name": "harmonic phonons by finite displacements in r²SCAN", "program": "Our DFT code for the forces and phonopy 4.13 for the interpolation, with our own scripts for the force constants and sums", "known_error": "In our tests of r²SCAN on insulators without moments, the highest optical frequency at Γ, without any longitudinal shift, was typically 1.3% from the measured one (91 crystals) and the entropy at 298 K 1.2% (62), with nine in ten within about 6 and 4%, but one soft polar mode was 30% too low."}, "notes": ["The force constants are from frozen waves at 8 distinct wavevectors, on a superlattice that is at least 15 Å across.", "The LO–TO splitting is from Born charges and ε∞ found by perturbation theory in our DFT code with r²SCAN.", "The optical frequencies at Γ are without the shift of the longitudinal modes.", "The sums over the modes are given whether or not the crystal survives to each temperature, and leave out anharmonicity and thermal expansion.", "The sums also lack the part of the 4f electrons that are held in the core.", "An instability between the calculated wavevectors could be missed, as could a weak one to a uniform strain.", "The Debye temperature is that of a Debye spectrum with the same mean frequency, and can lie far from the usual one, which rests on the sound waves.", "The dispersion's lines are in the reciprocal axes of the conventional cell, and run from Γ up to the wave that doubles the primitive cell. A point with * is interpolated, which is least sure for the lowest branches, and can make a real mode imaginary. At ζ = 0 the longitudinal modes have their shift for that direction.", "Wavevectors q are in the reciprocal axes of the conventional cell.", "Our tests of these vibrations against measurement had no crystal with a partly filled 4f shell in the core.", "The remaining notes are on the crystal's structure and ground state.", "Nd is calculated as trivalent, with its 4f electrons held in the core, so their moment and levels are left out. Its PAW file is pslibrary's, regenerated with an added f projector that was set by agreement with VASP.", "The gap in r²SCAN is typically 20 to 30% too narrow, by our tests."], "caution": "The crystal's structure or ground state is in some doubt; see the notes after the results.", "structure": {"cell": {"a": 3.979, "c": 31.129}, "sites": [["Nd", "6c", 0, 0, 0.1186], ["Zn", "6c", 0, 0, 0.3039], ["P", "6c", 0, 0, 0.3853], ["O", "6c", 0, 0, 0.1949]], "relaxed_in": "r²SCAN", "starting_structure": "a calculated one from the Materials Project"}, "values": {"has_imaginary_modes": false, "highest_frequency_cm-1": 533, "optical_frequencies_at_gamma_cm-1": [77, 77, 87, 87, 111, 111, 132, 136, 182, 224, 274, 274, 285, 285, 319, 340, 340, 396, 396, 426, 437], "highest_longitudinal_frequency_at_gamma_cm-1": 532, "frequencies_at_zone_boundary_cm-1": {"q = (0, 0, 3/2)": [36, 36, 58, 58, 77, 94, 97, 97, 108, 108, 135, 192, 274, 274, 285, 285, 308, 317, 341, 341, 395, 395, 426, 533], "q = (0, 1/2, 1)": [84, 92, 92, 107, 112, 116, 124, 126, 157, 162, 188, 199, 254, 274, 290, 302, 302, 318, 328, 337, 346, 402, 461, 486], "q = (1/2, 0, 1/2)": [87, 88, 96, 103, 116, 117, 122, 125, 158, 160, 189, 194, 254, 272, 291, 301, 303, 324, 325, 336, 346, 402, 459, 489]}, "dispersion_cm-1": {"(ζ, 0, 0)": {"ζ = 0": [0, 0, 0, 77, 77, 87, 90, 111, 111, 132, 136, 182, 224, 274, 285, 285, 302, 319, 340, 396, 396, 426, 426, 437], "ζ = 3/8*": [80, 91, 93, 94, 114, 117, 121, 122, 153, 160, 176, 186, 245, 276, 288, 300, 308, 323, 324, 337, 361, 402, 459, 484], "ζ = 3/4": [66, 70, 87, 87, 105, 116, 118, 126, 129, 142, 153, 179, 228, 283, 286, 294, 314, 322, 322, 347, 378, 399, 461, 474], "ζ = 9/8*": [46, 49, 69, 72, 91, 99, 108, 111, 114, 123, 132, 185, 231, 276, 285, 288, 302, 316, 335, 380, 384, 397, 444, 487], "ζ = 3/2": [84, 92, 92, 107, 112, 116, 124, 126, 157, 162, 188, 199, 254, 274, 290, 302, 302, 318, 328, 337, 346, 402, 461, 486]}, "(ζ, ζ, 0)": {"ζ = 0": [0, 0, 0, 77, 77, 87, 90, 111, 111, 132, 136, 182, 224, 274, 285, 285, 302, 319, 340, 396, 396, 426, 426, 437], "ζ = 1/6*": [76, 80, 94, 102, 107, 113, 125, 126, 138, 141, 160, 177, 234, 280, 291, 300, 315, 319, 323, 340, 371, 403, 467, 468], "ζ = 1/4": [96, 99, 108, 112, 113, 118, 132, 139, 151, 160, 177, 179, 250, 269, 299, 306, 308, 322, 327, 327, 350, 412, 470, 474], "ζ = 1/3*": [102, 105, 107, 113, 114, 126, 140, 145, 158, 164, 178, 178, 261, 263, 292, 309, 309, 318, 326, 334, 342, 420, 471, 472], "ζ = 1/2": [84, 92, 92, 107, 112, 116, 124, 126, 157, 162, 188, 199, 254, 274, 290, 302, 302, 318, 328, 337, 346, 402, 461, 486]}, "(0, 0, ζ)": {"ζ = 0": [0, 0, 0, 77, 77, 87, 87, 111, 111, 132, 138, 182, 274, 274, 285, 285, 306, 319, 340, 340, 396, 396, 426, 532], "ζ = 3/8*": [12, 12, 22, 74, 74, 90, 90, 111, 111, 130, 136, 184, 274, 274, 285, 285, 306, 319, 340, 340, 396, 396, 426, 532], "ζ = 3/4*": [22, 22, 44, 68, 68, 93, 93, 110, 110, 120, 135, 188, 274, 274, 285, 285, 307, 318, 341, 341, 396, 396, 426, 533], "ζ = 9/8*": [32, 32, 61, 61, 64, 96, 96, 105, 109, 109, 135, 191, 274, 274, 285, 285, 308, 317, 341, 341, 395, 395, 426, 533], "ζ = 3/2": [36, 36, 58, 58, 77, 94, 97, 97, 108, 108, 135, 192, 274, 274, 285, 285, 308, 317, 341, 341, 395, 395, 426, 533]}}, "density_of_states": {"bin_width_cm-1": 40, "percent_of_modes": [0, 4, 22, 16, 8, 2, 5, 16, 11, 3, 4, 7, 2, 0]}, "mean_frequency_cm-1": 233, "mean_frequency_by_element_cm-1": {"Nd": 136, "Zn": 140, "P": 275, "O": 380}, "debye_temperature_of_the_mean_frequency_K": 446, "widest_gap_cm-1": 21, "branch_groups": [{"branches": 12, "range_cm-1": [0, 199], "kinetic_energy_percent": {"Nd": 48, "Zn": 44}}, {"branches": 12, "range_cm-1": [220, 533], "kinetic_energy_percent": {"O": 48, "P": 43}}], "zero_point_energy_meV_per_atom": 43.3, "vibrational_free_energy_meV_per_atom": {"50 K": 43, "100 K": 40, "200 K": 26, "298 K": 2, "600 K": -113, "1000 K": -322}, "vibrational_entropy_J_per_K_mol_atoms": {"50 K": 2.3, "100 K": 8.2, "200 K": 19.3, "298 K": 27.6, "600 K": 43.9, "1000 K": 56.3}, "isochoric_heat_capacity_J_per_K_mol_atoms": {"50 K": 5.3, "100 K": 12.1, "200 K": 19.4, "298 K": 22.0, "600 K": 24.1, "1000 K": 24.6}, "isochoric_specific_heat_at_298_K_J_per_g_K": 0.343, "mean_on_site_force_constant_N_per_m": {"Nd": 187, "Zn": 90, "P": 147, "O": 142}, "rms_displacement_along_one_axis_at_298_K_Å": {"Nd": 0.069, "Zn": 0.093, "P": 0.077, "O": 0.079}, "rms_displacement_along_one_axis_at_0_K_Å": {"Nd": 0.032, "Zn": 0.046, "P": 0.048, "O": 0.056}, "rms_displacement_by_axis_at_298_K_Å": {"Nd": {"c": 0.07, "perpendicular to c": 0.068}, "Zn": {"c": 0.099, "perpendicular to c": 0.09}, "P": {"c": 0.077, "perpendicular to c": 0.077}, "O": {"c": 0.077, "perpendicular to c": 0.08}}}, "ground_state": {"method": "r²SCAN", "program": "our DFT code", "energy_above_hull_meV_per_atom": 0, "magnetic_order_without_4f_moments": "none"}, "notes_on_the_results": {"notes": ["The zone's boundary is listed only where a wave doubles the cell. The softest mode there has 73% of its kinetic energy on Nd and 12% on Zn, and moves the atoms mostly perpendicular to c.", "The remaining notes are on the crystal's structure and ground state.", "Learned potentials relaxed some other structures of this formula and put them higher, and DFT didn't calculate them, so one may still be lower."]}, "run_times": {"this_property": ["Our DFT code, r²SCAN single point, 9 runs (8 atoms, 256 k-points): 15 to 45 s each on 4 vCPUs (AMD EPYC), summing to 5.6 min.", "Our DFT code, r²SCAN single point, 48 runs: from 17 s (16 atoms, 128 k-points) to 68 s (32 atoms, 64 k-points) on 16 vCPUs (AMD EPYC), summing to 33 min.", "Our DFT code, r²SCAN DFPT permittivity and Born charges with their ground state (8 atoms, 98 k-points, 768-point k-mesh for the field's response in a reduced basis, 2,592-point k-mesh for the sum of the electric susceptibility): 11 min on 4 vCPUs (AMD EPYC).", "phonopy, phonon spectrum and thermal properties from given force constants (8 atoms): 2 s on 4 vCPUs (Intel Xeon).", "phonopy, phonon density of states from given force constants (8 atoms): 2 s on 4 vCPUs (Intel Xeon).", "phonopy, phonon dispersion from given force constants (8 atoms): 1 s on 4 vCPUs (Intel Xeon).", "Together these used 9.8 vCPU-hours."]}}